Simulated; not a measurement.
{"formula": "Sr4MnFe3O12", "space_group": "Im-3m", "property": "optical response and colour of a metal", "method": {"name": "r²SCAN+U (U = 1.7 eV on Mn and 2.5 eV on Fe)", "program": "dft", "known_error": "In our tests on 21 metals, its reflectance near 633 nm missed the measured one by 4 percentage points in the median, but by 19 to 28 in copper, TiN and AuAl₂, and in an earlier test by 38 in VN."}, "notes": ["The spectrum is that of independent particles, without local fields or spin–orbit coupling. The free electrons' damping isn't calculated, but taken as 0.1 eV. The transitions between bands are smeared by 0.1 eV, and their lifetimes, which would smooth peaks and dips, are left out.", "A reflectance is a flat surface's at normal incidence, and the colour is that of its mirror reflection in daylight. They and ε are means over polarisations. The film is free-standing and has that mean ε, and the sunlight is AM1.5G. The sphere is far smaller than the wavelength, and a value for a range is a mean over photon energy. The dip is the lowest clear local minimum from 390 to 750 nm, and its place is only rough.", "These are the figures of the magnetic order that is given, and can change much with that order. The plasma energy and colour can be far off if the moments are false.", "The lowest plasmon is taken as the first energy at which ε₁ rises through zero with an ε₂ under 2, or under 5 if that zero is sharp.", "The remaining notes are on the crystal's structure and ground state.", "r²SCAN+U can choose the wrong magnetic order, or give one to a crystal that really has none."], "caution": "The crystal's structure or ground state is in some doubt; see the notes after the results.", "structure": {"cell": {"a": 7.687}, "sites": [["Sr", "8c", 0.25, 0.25, 0.25], ["Mn", "2a", 0, 0, 0], ["Fe", "6b", 0, 0.5, 0.5], ["O", "12d", 0.25, 0, 0.5], ["O", "12e", 0.2494, 0, 0]], "relaxed_in": "r²SCAN+U (U = 1.7 eV on Mn and 2.5 eV on Fe)", "starting_structure": "a calculated one from the Alexandria database"}, "values": {"unscreened_plasma_energy_of_free_electrons_eV": 2.76, "lowest_plasmon_eV": null, "interband_onset_eV": null, "reflectance_percent": {"450 nm": 33, "550 nm": 20, "633 nm": 21, "650 nm": 23}, "permittivity_at_633_nm": {"ε1": 2.6, "ε2": 4.3}, "dip_in_reflectance": {"wavelength_nm": 580, "reflectance_percent": 19}, "interband_ε2": {"0.5 eV": 20, "0.75 eV": 10, "1 eV": 5.1, "1.25 eV": 4.2, "1.5 eV": 4.5, "2 eV": 4.0, "3 eV": 8.7, "5 eV": 1.9}, "colour_CIELAB": {"L*": 53, "a*": 7, "b*": -18, "C*": 19}, "sunlight_absorbed_by_an_opaque_piece_percent": 66, "daylight_through_a_10_nm_film_percent": 65, "absorption_of_a_small_sphere_in_water_um2_per_um3": {"400 to 700 nm": 16, "700 to 1350 nm": 17}, "mean_interband_ε2_from_800_to_2500_nm": 7.5}, "ground_state": {"method": "r²SCAN+U", "program": "dft", "energy_above_hull_meV_per_atom": 13, "magnetic_order": "ferromagnetic"}, "notes_on_the_results": {"notes": ["The mean ε₁ first rises through zero at 1.27 eV, but with an ε₂ of 4.6 that is too damped to count as a plasmon. With such a loss a zero counts only if its width is under a fifth of its energy, and this one's width is 0.65 eV. The mean ε has no plasmon up to 24 eV.", "Up to 8 eV, the mean ε₂ of the transitions between bands has local peaks of 9.8 at 2.9 eV and 2.5 at 6.4 eV. It is already over 1 at 0.3 eV, the lowest energy that is looked at, so no onset is given.", "Between 0.5 and 5 eV, a small sphere of it in water absorbs with its most prominent peak at 3.72 eV, where its cross-section for each volume is 63 μm² per μm³ and ε is −0.45 + 3.9i. The sphere's plasmon needs ε₁ near −3.5 and a small ε₂.", "The remaining notes are on the crystal's structure and ground state.", "The crystal comes out as a metal with its U, which suits insulators: a U favours moments, and an order of charges or orbitals that would open a gap can be missed."]}, "run_times": {"this_property": ["r²SCAN+U single point with independent-particle optics (20 atoms, 8×8×8 k-mesh, 211 bands, k·p interpolation between the k-points, spin-polarised): 61 s on 16 vCPUs (AMD EPYC)."]}}